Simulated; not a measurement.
{"formula": "GdHI2", "space_group": "P6_3/mmc", "property": "altermagnetism and spin splitting", "method": {"name": "r²SCAN+rVV10", "program": "dft", "known_error": "Its classing of a given order agreed with a second analysis for all 137 antiferromagnets in our tests, so it is as sure as the calculated order and structure."}, "notes": ["These values belong to the calculated collinear order, which may well not be the real one, and another order would have others.", "The values leave out spin–orbit coupling.", "The remaining notes are on the crystal's structure and ground state.", "The gap of a halide in r²SCAN+rVV10 is typically 25 to 35% too narrow, by our tests.", "With spin–orbit coupling a gap in r²SCAN+rVV10 is usually too narrow, so it needn't be nearer the real one than the gap without.", "r²SCAN+rVV10 can choose the wrong magnetic order, or give one to a crystal that really has none."], "caution": "The crystal's structure or ground state is in some doubt; see the notes after the results.", "structure": {"cell": {"a": 4.02, "c": 15.451}, "sites": [["Gd", "2b", 0, 0, 0.25], ["H", "2c", "1/3", "2/3", 0.25], ["I", "4f", "1/3", "2/3", 0.6126]], "relaxed_in": "r²SCAN+rVV10", "starting_structure": "a calculated one from the Open Quantum Materials Database"}, "values": {"is_altermagnet": false, "largest_spin_moment_within_a_sphere_μB": 6.89}, "ground_state": {"method": "r²SCAN+rVV10", "program": "dft", "energy_above_hull_meV_per_atom": 0, "magnetic_order": "antiferromagnetic"}, "notes_on_the_results": {"notes": ["In the calculated order, spins are opposed in 2/3 of the Gd–Gd pairs at 4.02 Å. The real crystal's pattern can be another.", "It isn't an altermagnet, since a translation takes one spin's atoms to the other's, which makes the two spins' bands the same at every k-point. None of the orders that were searched is one.", "The remaining notes are on the crystal's structure and ground state.", "The ground state's band edges weren't searched for again with spin–orbit coupling, so its gap with that may be too wide."]}}